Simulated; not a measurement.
{"formula": "Nb2Te3", "space_group": "C2/m", "property": "Bader charges", "method": {"name": "r²SCAN+rVV10, with Bader's analysis of the density", "program": "our DFT code", "known_error": "In our tests on over 100 crystals, our DFT code's and VASP's mean charges of an element differed by 0.01 e in the median, and by about 0.3 e at most, in perchlorates, where our DFT code's match a calculation with all the electrons."}, "notes": ["Sites are numbered by element in the order of the structure's list, and are given only where an element's atoms differ by 0.05 e or more.", "A Bader charge is not an oxidation state: in a salt it's usually smaller, and in an alloy it also counts how the atoms share the space.", "Our own script averages the atoms' charges, and gives any maximum of the density on a bond between two like atoms of a non-metal or metalloid to those atoms.", "Electrons between the atoms, as in an electride, count as an atom's unless the density has a maximum there.", "The values leave out spin–orbit coupling."], "structure": {"cell": {"a": 15.147, "b": 3.696, "c": 10.548, "beta": 122.98}, "sites": [["Nb", "4i", 0.1683, 0, 0.3835], ["Nb", "4i", 0.2565, 0, 0.1268], ["Te", "4i", 0.0899, 0, 0.8246], ["Te", "4i", 0.3728, 0, 0.458], ["Te", "4i", 0.376, 0, 0.8478]], "relaxed_in": "r²SCAN+rVV10", "starting_structure": "a calculated one from the Materials Project"}, "values": {"mean_charges_e": {"Nb": 1.04, "Te": -0.69}, "charges_of_unlike_sites_e": {"Nb1": 1.01, "Nb2": 1.07}, "mean_basin_volumes_Å3": {"Nb": 16.0, "Te": 30.6}}, "ground_state": {"method": "r²SCAN+rVV10", "program": "our DFT code", "energy_above_hull_meV_per_atom": 19, "magnetic_order": "none"}, "run_times": {"this_property": ["Our DFT code, r²SCAN+rVV10 single point with Bader charges (10 atoms, 400 k-points): 14 s on 16 vCPUs (AMD EPYC)."]}}